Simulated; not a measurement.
{"formula": "CoPdPt2", "space_group": "R3m", "property": "magnetocrystalline anisotropy and orbital moments", "method": {"name": "r²SCAN with spin–orbit coupling, in the projected form, by second variation, summed by tetrahedra", "program": "dft", "known_error": "On 20 ferromagnetic metals in our tests, given their measured structures and orders, it had the measured easy direction for 16 and the anisotropy constant within a factor of two for 10, but another order can reverse its sign. r²SCAN has no unique form for spins that can tilt. On 60 random magnets with small cells, in the DFT code but with smearing, older PAW data and coarser k-meshes, the spin–orbit part in its multicollinear form, which we trust less, differed from the projected form's by a median of 21%, and had the other sign for 6. In the projected form, second variation came within 10% of self-consistent runs for 56 of the 58 of those that had both."}, "notes": ["The anisotropy field is 2K/M, the magnetic hardness is √(K/μ₀M²), and the bound on the energy product is for a coercivity as large as that field.", "With so heavy an element, second variation can be a third off a self-consistent result.", "The anisotropy is for 0 K, and includes the dipolar energy. We haven't tested the orbital moments against measurements.", "An element's sites are numbered as they come in the structure.", "The remaining notes are on the crystal's structure and ground state.", "r²SCAN puts the magnetic metals Cr, Fe and Co too low in energy beside many of their compounds, so one that has been made can seem unstable, most of all where that element is among its competing phases.", "r²SCAN can give a metal moments that are too large, or that the real one lacks, and can choose the wrong order."], "structure": {"cell": {"a": 2.734, "c": 26.527}, "sites": [["Co", "3a", 0, 0, 0], ["Pd", "3a", 0, 0, 0.1668], ["Pt", "3a", 0, 0, 0.5889], ["Pt", "3a", 0, 0, 0.7446]], "relaxed_in": "r²SCAN", "starting_structure": "a calculated one from the Alexandria database"}, "values": {"anisotropy_constant_MJ_per_m3": 5.8, "anisotropy_energy_meV_per_magnetic_atom": 2.1, "easy_axis": "c", "direction_is_clear_of_the_k_point_error": true, "anisotropy_field_T": 22, "magnetic_hardness_parameter": 4.16, "bound_on_the_energy_product_kJ_per_m3": 84, "spin_magnetisation_T": 0.65, "orbital_moments_μB": {"spins along c": {"Co": 0.078, "Pd": 0.036, "Pt1": 0.076, "Pt2": 0.079}, "spins along a": {"Co": 0.025, "Pd": 0.011, "Pt1": 0.098, "Pt2": 0.101}}}, "ground_state": {"method": "r²SCAN", "program": "dft", "energy_above_hull_meV_per_atom": 41, "magnetic_order": "ferromagnetic"}, "notes_on_the_results": {"notes": ["Spin–orbit coupling is added to the collinear state by second variation. In r²SCAN the spin moments within atomic spheres are Co 2.29, Pd 0.32, Pt1 0.35, Pt2 0.36 μB. The magnetic atoms are taken to be those of Co.", "The easy axis is c. Spins at right angles to it, along a, cost 2.07 meV per magnetic atom more, so K = 5.80 MJ/m³, to within about 0.71 from the k-points and how they are summed.", "In meV per magnetic atom, the energy along a less that along c is made of +2.09 from spin–orbit coupling in second variation with smearing, +0.04 from removing the smearing and −0.05 from the dipolar fields between the atoms (without a sample's shape). Half the change in each element's spin–orbit energy is Co +0.19, Pd −0.40, Pt +1.57. That splits what two elements cause together equally between them, and would add up to the first part if second order were exact. Here the shares add up to +1.36, which is far from it, so they are at best a rough guide to which element causes the anisotropy.", "Orbital moments are means over a site's atoms, projected on orthogonalised (Löwdin) atomic orbitals, in second variation, and positive where parallel to the atom's spin.", "The dipolar part is summed over the spin density of the run without spin–orbit coupling. It leaves out each atom's field on itself, taking an atom to be all the points that lie nearest to it.", "In its projected form, r²SCAN sees the spin density only along the direction that is being tested, so a tilt of the spins away from that direction has no exchange field.", "By the DFT code's own check, the state without spin–orbit coupling may be unstable. No lower one was sought, and it could have another anisotropy.", "The finest k-mesh has 21,168 points. The directions' energies are summed on it by tetrahedra, which have no smearing but converge more slowly with the k-mesh. The density, the spin and orbital moments and the elements' shares have a Gaussian smearing of 0.1 eV. The PAW data and the cutoff, of 627 eV, are the defaults of the DFT code.", "The remaining notes are on the crystal's structure and ground state.", "The crystal lies 41 meV per atom above another structure of this formula, one built by analogy with a form of CoNiPt₂, in space group P4/mmm."]}, "run_times": {"this_property": ["r²SCAN single point (4 atoms, 784 k-points, spin-polarised): 52 s on 4 vCPUs (Intel Xeon).", "NumPy and SciPy, dipolar sum over the spin density: 2 s on 4 vCPUs (Intel Xeon).", "r²SCAN single point with force-theorem magnetic anisotropy, continued from the converged state, 2 runs (4 atoms, 784 k-points, spin-polarised): 5.5 min (6,272-point k-mesh for the non-self-consistent bands) and 13 min (21,168-point k-mesh for the non-self-consistent bands) on 4 vCPUs (Intel Xeon).", "Together these used 79 vCPU-minutes."]}}